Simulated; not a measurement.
{"formula": "V5Ru6Ir", "space_group": "Immm", "property": "orbital make-up of the electronic states", "method": {"name": "r²SCAN, with Löwdin's projections of the states", "program": "our DFT code", "known_error": "In our tests on 61 crystals, our DFT code and VASP agreed within 0.05 eV on a centre and 1 point on a share nine times in ten, but another choice of orbitals often changes a share by 10 to 60% of itself, and typically moves a centre by 0.1 eV, or by 0.3 for an early metal's d and 0.7 for a metal's p."}, "notes": ["Our DFT code projects the states on free atoms' orbitals, made orthogonal by Löwdin's method, and our own script averages over energy, so counts and shares are approximate.", "A shell's centre is the mean energy of the middle 80% of its filled states, over all its element's atoms, and its marks are the means around their 10% and 90% points. Its count includes its share of the bonds, so a formally empty shell has one too.", "Energies are from the Fermi level, and states are counted down to −12 eV, or −17 for V 3d. A shell may have gaps between its marks, so its centre is a mean and needn't be a level. Weight in a distant band can pull a mark far out, and the centre too.", "Densities of states are of both spins, and are converged to about 5%, except beside narrow peaks and in dips. Those at the Fermi level are averaged over about 0.1 eV, so beside a steep edge they take in its tail.", "The rest of the states lies in shells that aren't named, such as most elements' outer s, or in no orbital, as between the atoms. Most metals' empty p shells aren't projected on, so their neighbours' counts and shares take in part of that weight.", "These states are calculated without spin–orbit coupling, which would split Ir 5d."], "structure": {"cell": {"a": 4.046, "b": 6.618, "c": 12.105}, "sites": [["V", "2a", 0, 0, 0], ["V", "4i", 0, 0, 0.3586], ["V", "4j", 0.5, 0, 0.1867], ["Ru", "4h", 0, 0.2848, 0.5], ["Ru", "8l", 0, 0.227, 0.1686], ["Ir", "2d", 0.5, 0, 0.5]], "relaxed_in": "r²SCAN", "starting_structure": "a calculated one from the Alexandria database"}, "values": {"filled_shells": {"V 3d": {"electrons_per_atom": 3.8, "centre_eV": -2.68, "lower_mark_eV": -5.0, "upper_mark_eV": -0.6}, "Ru 4d": {"electrons_per_atom": 7.3, "centre_eV": -3.24, "lower_mark_eV": -5.2, "upper_mark_eV": -1.1}, "Ir 5d": {"electrons_per_atom": 7.8, "centre_eV": -3.81, "lower_mark_eV": -5.6, "upper_mark_eV": -1.2}}, "states_at_the_fermi_level_per_eV_per_atom": 0.75, "mean_states_per_eV_per_atom_in_ranges_from_the_fermi_level": {"−1.5 to 0 eV": 0.78, "−0.3 to 0 eV": 0.72, "0 to 0.3 eV": 0.94, "0 to 1.5 eV": 1.48}, "shares_at_the_fermi_level_percent": {"V 3d": 48, "Ru 4d": 34, "Ir 5d": 9, "the rest": 10}, "states_at_the_fermi_level_per_eV_per_atom_of_its_element": {"V 3d": 0.85, "Ru 4d": 0.5, "Ir 5d": 0.8}}, "ground_state": {"method": "r²SCAN", "program": "our DFT code", "energy_above_hull_meV_per_atom": 60, "magnetic_order": "none"}, "notes_on_the_results": {"notes": ["Within 1.5 eV of the Fermi level the density of states, per eV and atom and averaged over about 0.1 eV, is highest (2.03) at +1.30 eV. Within 1.5 eV of the Fermi level it is lowest (0.53) at −0.40 eV."]}, "run_times": {"this_property": ["Our DFT code, r²SCAN single point with density of states (12 atoms, 9×9×9 k-mesh, 17×17×17 k-mesh for the density of states): 2.6 min on 16 vCPUs (Intel Xeon)."]}}